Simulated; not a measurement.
{"material": "amorphous Ge₃₅As₁₇Te₄₈", "nominal_atomic_percent": {"As": 17.0, "Ge": 35.0, "Te": 48.0}, "how_its_cells_were_made": "A learned potential (a NEP) cooled 6 melts of about 100 atoms (starting temperature 1200 K) at 0.7 K/ps, under 0.3 GPa, and another, PET-MAD, annealed them. VASP, in r²SCAN+rVV10 without spin, then relaxed each glass's atoms and volume at 0 K. The melts were cooled under a load, which was chosen to bring six trial glasses near their measured densities. So fast a quench leaves more disorder than a real glass has, and the composition may really crystallise or unmix.", "cell": "Number 2 of 6. One cell's values scatter about the glass's.", "atoms_in_the_cell": {"As": 18, "Ge": 36, "Te": 49}, "structure": {"method": "A learned potential's quench, last relaxed in r²SCAN+rVV10 by our DFT code.", "cubic_cell_side_angstrom": 14.681, "positions_angstrom": {"As": [[14.25, 3.61, 7.4], [5.84, 9.46, 7.32], [9.09, 6.78, 4.73], [12.42, 0.64, 10.14], [14.65, 12.66, 4.49], [0.13, 10.58, 9.2], [14.48, 14.02, 10.2], [12.97, 12.14, 9.8], [3.88, 1.31, 1.23], [9.85, 10.55, 3.05], [3.52, 13.97, 5.39], [7.47, 10.25, 3.59], [10.53, 3.01, 5.12], [8.12, 3.69, 5.61], [9.92, 8.63, 6.07], [5.22, 12.36, 4.56], [6.94, 1.51, 5.29], [8.19, 3.75, 8.08]], "Ge": [[5.11, 4.33, 3.23], [7.49, 6.06, 8.42], [12.97, 12.08, 12.31], [7.89, 10.01, 6.0], [12.67, 0.09, 1.97], [10.67, 12.99, 13.22], [3.68, 11.11, 13.38], [2.63, 1.19, 13.83], [1.37, 10.44, 1.01], [6.17, 11.59, 13.25], [4.49, 12.08, 2.18], [0.91, 10.08, 11.53], [12.7, 9.85, 3.26], [9.43, 1.92, 10.29], [14.61, 5.09, 3.86], [14.38, 3.43, 13.37], [9.97, 7.13, 12.02], [5.88, 2.91, 8.83], [10.96, 2.8, 12.22], [0.74, 14.47, 7.98], [12.01, 4.5, 6.57], [2.99, 4.93, 0.13], [11.11, 6.58, 3.31], [6.76, 9.15, 10.69], [9.88, 12.45, 1.34], [13.91, 1.27, 6.67], [12.45, 7.63, 11.1], [5.83, 2.41, 0.21], [1.3, 6.89, 2.79], [9.45, 7.51, 8.21], [6.63, 0.69, 13.15], [3.99, 7.07, 8.88], [4.43, 14.07, 7.73], [10.44, 12.27, 4.72], [0.4, 6.43, 8.53], [10.94, 4.18, 2.95]], "Te": [[2.67, 4.77, 8.87], [13.0, 8.77, 8.73], [11.05, 0.81, 14.12], [9.2, 3.96, 0.99], [9.64, 13.88, 10.79], [13.3, 3.51, 2.11], [5.58, 5.07, 14.67], [2.01, 8.43, 7.66], [12.4, 7.84, 1.38], [6.98, 12.68, 10.92], [4.09, 9.7, 1.11], [1.53, 4.51, 5.93], [13.37, 9.45, 12.87], [8.81, 12.31, 6.76], [0.84, 9.4, 3.57], [2.06, 12.99, 1.79], [1.19, 6.81, 0.17], [12.67, 11.98, 6.1], [6.82, 0.49, 7.96], [2.8, 1.23, 8.63], [11.17, 5.06, 13.64], [11.52, 1.02, 7.68], [14.49, 0.6, 4.19], [11.26, 5.65, 8.87], [4.23, 11.87, 9.0], [6.68, 6.4, 10.83], [4.71, 2.82, 5.55], [7.35, 7.72, 3.03], [7.18, 9.13, 13.44], [13.28, 3.1, 10.82], [4.18, 10.07, 5.34], [10.19, 14.49, 3.29], [5.7, 6.79, 6.65], [12.93, 6.66, 5.25], [2.39, 3.59, 12.63], [6.59, 13.05, 0.77], [9.9, 8.75, 14.26], [3.24, 8.98, 11.82], [4.19, 14.53, 12.28], [2.68, 3.36, 2.29], [7.13, 2.75, 11.35], [7.37, 2.07, 2.35], [0.08, 0.8, 14.12], [0.97, 12.33, 12.88], [3.71, 6.7, 3.67], [0.04, 6.28, 11.27], [12.8, 11.99, 1.37], [9.38, 9.45, 9.93], [1.72, 12.35, 6.59]]}}, "density": {"method": "The volume that VASP's r²SCAN+rVV10 gave after the learned potential's quench.", "known_error": "It was about 4% under the measured density in 32 chalcogenide glasses and films.", "g_per_cm3": 5.36}, "thermal_conductivity": {"method": "Calculated by the harmonic theory of Allen and Feldman, in r²SCAN+rVV10 without spin, by our plane-wave PAW DFT code. That relaxed the cell's atoms again at its volume, to 0.003 eV/Å, and found its force constants by perturbation theory, at 300 eV and Γ. They were interpolated to 4×4×4 wavevectors, with the long-ranged forces of the Born charges. A mode's diffusivity sums its couplings to the others by the heat flux, and we gave that sum's delta function a Gaussian's standard deviation of 0.33 meV, which is four spacings of the lower half of the modes. The modes have Bose–Einstein statistics, and the structure is frozen at every temperature. Anharmonicity, the long free paths of sound waves, any electrons' heat and a film's interfaces are left out.", "known_error": "It usually reads low, and it failed its check on changes. For about 35 chalcogenide glasses and films at room temperature, it gave a median of about 0.75 of the measured value, and 0.6 to 1.15 for eight in ten. Most bulk selenides read about 0.7, as did Ge₂Sb₂Te₅, the best-measured film, while one laboratory's films and two Te-rich glasses mostly read high. It followed the changes among bulk Ge–Ga–Se glasses, but among like tellurides it did worse than assuming none. Other temperatures are unchecked, and many such glasses soften or crystallise below 600 K.", "at_300_k_w_per_m_k": 0.15, "along_x_y_and_z_at_300_k_w_per_m_k": [0.159, 0.15, 0.139], "by_temperature_w_per_m_k": {"100 K": 0.139, "150 K": 0.145, "200 K": 0.148, "250 K": 0.149, "300 K": 0.15, "400 K": 0.15, "500 K": 0.151, "600 K": 0.151}}, "dielectric_response": {"method": "Perturbation theory in r²SCAN+rVV10 by our DFT code, on one shifted k-point, with the ions' part from the harmonic modes at Γ. One soft mode can dominate that part in a cell.", "known_error": "These weren't checked against measurements, and defect levels in a quenched cell's gap can inflate them. In 99 chalcogenide cells the electronic constant was a median 6% above that of a method in VASP, and the static one 9%. In this cell, the program warned that the k-points may be too few for this response.", "electronic_dielectric_constant": 19.1, "static_dielectric_constant": 35.5, "mean_born_charges_e": {"As": 0.1, "Ge": 1.98, "Te": -1.49}}, "run_times": ["r²SCAN+rVV10 relaxation, perturbation theory with a field and Allen–Feldman sums in our DFT code (103 atoms): 3,082 s on 16 vCPUs (AMD EPYC)."]}